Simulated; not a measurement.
{"formula": "Ta2Mn3Ir", "space_group": "R-3m", "property": "magnetic moments under pressure", "method": {"name": "r²SCAN, from cells of slightly less and more volume with the shape and atoms relaxed, at 0 K", "program": "dft", "known_error": "In our tests of r²SCAN on three strongly magnetic metals, the net moment's fall with pressure was within 12% of the measured one in two of them, but three times too small in YFe₂, and in 29 crystals whose d ln m/d ln V was 1 or more, another meta-GGA found no magnetic order in half, and typically differed by a factor of two in the rest."}, "notes": ["r²SCAN can give V, Cr or Mn moments that are too large, or that the real metal lacks, and may then make it far too soft. In one test, on ten metals in which a third or more of the atoms were of those elements and had at least 1 μB, three bulk moduli were 24 to 43% below the measured ones, and the rest within 18%.", "The values leave out spin–orbit coupling.", "The remaining notes are on the crystal's structure and ground state.", "A non-collinear magnetic order, of which none was calculated, may be lower.", "r²SCAN can give a metal moments that are too large, or that the real one lacks, and can choose the wrong order."], "caution": "The crystal's structure or ground state is in some doubt; see the notes after the results.", "values": {"log_moment_slope_with_log_volume": 1.56, "hydrostatic_bulk_modulus_GPa": 176}, "structure": {"cell": {"a": 4.953, "c": 12.506}, "sites": [["Ta", "6c", 0, 0, 0.3764], ["Mn", "9d", 0.5, 0, 0.5], ["Ir", "3a", 0, 0, 0]], "relaxed_in": "r²SCAN", "starting_structure": "a calculated one, made by putting other elements into a structure from the Materials Project or the Crystallography Open Database and relaxing it with the learned potential PET-OMat"}, "ground_state": {"method": "r²SCAN", "program": "dft", "energy_above_hull_meV_per_atom": 28, "magnetic_order": "antiferromagnetic"}, "notes_on_the_results": {"notes": ["With 2% less and more volume (steps of 0.02 in ln V), and the shape and atoms relaxed, in the same magnetic order, the pressure changes by +3.66 and −3.38 GPa, which is a bulk modulus of 176 GPa. Each 1% of volume changes a by 0.37% and c by 0.26%.", "The integral of the spin density's size, which is 1.69 μB per atom, changes by −3.23% when squeezed and by +3.01% when stretched, so d ln m/d ln V is 1.56.", "The remaining notes are on the crystal's structure and ground state.", "In its magnetic order, a distortion strains the crystal by up to 0.6% and shifts atoms by up to 0.07 Å, which is averaged out in the structure that is given."]}, "run_times": {"this_property": ["r²SCAN relaxation in a fixed cell, 7 runs (12 atoms, 500 k-points, spin-polarised): from 79 s (2 steps) to 2.2 min (5 steps) on 16 vCPUs (AMD EPYC), summing to 13 min."]}}